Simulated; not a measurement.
{"step": "H in the O vacancy → the vacancy + H on a nearby anion, in a cell of charge +1", "site": "a vacancy of O", "place": "1.7 Å into the monoclinic HfO₂ from interface 2, monoclinic HfO₂(001) over amorphous SiO₂", "stack": "monoclinic HfO₂(001) on amorphous SiO₂", "series": ["the step H in the O vacancy → the vacancy + H on a nearby anion, in a cell of charge +1, at the O vacancy of monoclinic HfO₂ in a stack of monoclinic HfO₂(001) on amorphous SiO₂, by its depth at interface 2, monoclinic HfO₂(001) over amorphous SiO₂"], "model": "The clean cell has 267 atoms and is 11.5 × 11.6 Å in the plane. It repeats 13 Å of monoclinic HfO₂ and 14 Å of amorphous SiO₂, with no vacuum. The periodic stack has 13 Å of monoclinic HfO₂(001), at its own lattice, and 14 Å of amorphous SiO₂, with two abrupt interfaces and no hydrogen. The glass was melted and quenched between the crystal's faces, with springs to keep the crystal whole, on the learned potential NEP89, and then annealed on the learned potential PET-MAD, while a restraint kept the layers from polarising along the normal. This one was chosen from 8 that r²SCAN relaxed, by their energies, gaps, built-in fields and odd coordinations. r²SCAN aged it by keeping whichever of 377 local disturbances lowered it, and relaxed its atoms and its period. It is one model of many possible local structures.", "method": "Plane-wave PAW DFT in our DFT code, with waves that fade out about a cutoff of 510 eV and end at 561, the one k-point (¼, ¼, ¼) and 0.01 eV of Gaussian smearing. A model of springs sketched routes for this step, with its possible partners and the sides from which they meet. A learned potential followed those, and proposed 4 routes. The meta-GGA r²SCAN took a single point at each one's top, and relaxed the ends of the lowest 2, with all atoms free in a fixed lattice. It ran a climbing-image nudged elastic band of five inner images on 2 of them, and the one with about the lowest top is given, with a preference for the named bonds and for low ends. The screened hybrid HSE06 then relaxed that route's ends and band again. The values in the double range-separated hybrid HISS are single points on HSE06's structures. A charge's periodic images are removed by this study's own solution of Komsa and Pasquarello's model for layered dielectrics. A band edge is the bulk's in the same functional, lined up by the potential in its layer. Every functional's start, top and end were solved with a search for lower electronic states. This is one step at one site of one model, and another mechanism can be lower. The energies have no vibrations, tunnelling or temperature.", "known_errors": "Against 10 measured activation energies of H₂'s reaction with dangling bonds and of the H's loss, with zero-point terms, HSE06 was 0.35 eV off on average (16% of their size). That missed our marks, but beat predicting no change between like cases. The others' mean misses were: HISS 0.36 eV (17%), r²SCAN 0.39 eV (18%). At the Si and Ge of a channel, its barriers counted from H₂ in the gas were on average 0.33 eV too low (21%), and its energies to free an H atom 0.48 eV too high (18%). Some of the measured barriers count from H₂ dissolved in the oxide, which could move that first error by 0.1 eV (6%) either way. Those are all in Si, SiGe, SiC or SiO₂, and no other material's, passivant's or step's energy was checked. In 162 cases drawn at random, a wider search from another seed found a top over 0.1 eV lower in r²SCAN for 11, by up to 1.05 eV (65% of its barrier). In 124 cases, VASP's r²SCAN barrier on the same structures differed by 0.01 eV on average (0.9%).", "conventions": "The reaction energy is the end's less the start's. Each is this route's own local minimum, with the reactants or the products side by side, and their lowest form can lie well under it. Atoms keep their numbers in the clean stack, but for added ones and the site's own H, which follow those, and z runs across the layers. Each near atom is given in one periodic image, so a bond may cross the cell's edge. An IAO charge is an atom's charge in our DFT code's intrinsic atomic orbitals. This thin cell's gap is wider than the bulk's, so it can hold a carrier on atoms that it would leave in a thick layer.", "bonds_in_HSE06": {"broken": ["Hf4–H268", "Hf8–H268", "Hf14–H268"], "formed": ["O131–H268"]}, "barrier_eV": {"HSE06": 2.75, "HISS": 2.93, "r²SCAN": 2.79}, "reverse_barrier_eV": {"HSE06": 0.83, "HISS": 0.97, "r²SCAN": 0.71}, "reaction_energy_eV": {"HSE06": 1.91, "HISS": 1.96, "r²SCAN": 2.08}, "agreement_of_the_functionals": {"spread_of_the_barrier": "0.18 eV, or 7% of HSE06's barrier", "all_give_the_reaction_energy_one_sign": true}, "paths": {"HSE06": {"distance_along_it_angstrom": [0.0, 0.55, 1.24, 1.93, 2.42, 2.98, 3.52], "uncorrected_energy_eV": [0.0, 0.12, 0.96, 2.74, 2.37, 1.98, 1.9], "lengths_angstrom": {"Hf4–H268": [2.12, 2.08, 2.03, 2.05, 2.3, 2.5, 2.53], "Hf8–H268": [2.09, 2.05, 2.1, 2.5, 2.71, 2.9, 3.18], "Hf14–H268": [2.32, 2.57, 3.13, 3.54, 3.92, 4.41, 4.75], "O131–H268": [2.79, 2.61, 2.03, 1.21, 0.99, 1.0, 0.98]}}, "r²SCAN": {"distance_along_it_angstrom": [0.0, 0.61, 1.25, 1.97, 2.53, 3.03, 3.52], "uncorrected_energy_eV": [0.0, 0.15, 0.97, 2.79, 2.42, 2.12, 2.06], "lengths_angstrom": {"Hf4–H268": [2.11, 2.06, 2.02, 2.06, 2.34, 2.51, 2.54], "Hf8–H268": [2.08, 2.04, 2.11, 2.52, 2.75, 2.94, 3.19], "Hf14–H268": [2.33, 2.61, 3.13, 3.58, 4.04, 4.47, 4.76], "O131–H268": [2.79, 2.59, 2.03, 1.19, 1.0, 1.01, 0.99]}}}, "hydrogen's_vibrations_in_r²SCAN": {"moving_atoms_with_all_others_held": ["H268"], "harmonic_modes_per_cm": {"start": [694, 997, 1440], "top": ["1145i", 747, 1592], "end": [522, 1076, 3203]}, "zero_point_energy_to_add_eV": {"barrier": {"H": -0.049, "D": -0.035}, "reverse_barrier": {"H": -0.153, "D": -0.108}, "reaction_energy": {"H": 0.103, "D": 0.073}}}, "rates": {"about": "Estimates as (kT/h) exp(−barrier/kT), with any zero-point term above, and with no entropy or tunnelling. They are for atoms that already lie as at that end, so the supply of a reactant isn't in them. A barrier under 0.15 eV has none, nor has a path with no top between its ends, or an end that is held or that lies over a dip. The isotope ratio is from the harmonic partition functions of the modes above. An error of 0.1 eV is a factor of 18 at 125 °C, and of 6 at 400 °C.", "forward at 125 °C": {"log10_per_second": {"HSE06": -21.3, "HISS": -23.5, "r²SCAN": -21.8}, "spread_in_decades": 2.2, "rate_over_that_with_D_for_every_moving_H": 1.6}, "forward at 400 °C": {"log10_per_second": {"HSE06": -7.1, "HISS": -8.4, "r²SCAN": -7.4}, "spread_in_decades": 1.3, "rate_over_that_with_D_for_every_moving_H": 1.5}, "reverse at 125 °C": {"log10_per_second": {"HSE06": 4.3, "HISS": 2.6, "r²SCAN": 5.9}, "spread_in_decades": 3.3, "rate_over_that_with_D_for_every_moving_H": 4.0}, "reverse at 400 °C": {"log10_per_second": {"HSE06": 8.1, "HISS": 7.0, "r²SCAN": 9.0}, "spread_in_decades": 2.0, "rate_over_that_with_D_for_every_moving_H": 2.4}}, "electrons_in_HSE06": {"gap of monoclinic HfO₂, eV": 5.68, "start": {"iao_charges": {"H268": -0.35, "Hf4": 1.54, "Hf8": 1.56, "Hf14": 1.51, "O131": -0.69}, "localised orbitals over the valence edge of monoclinic HfO₂": [{"eV": 5.67, "spin": "both", "filling": 0.0, "largest_shares": {"Hf8": 0.09, "Hf4": 0.07, "Hf10": 0.07, "Hf5": 0.06}}]}, "top": {"iao_charges": {"H268": 0.12, "Hf4": 1.4, "Hf8": 1.4, "Hf14": 1.42, "O131": -0.72}, "localised orbitals over the valence edge of monoclinic HfO₂": [{"eV": 2.72, "spin": "both", "filling": 1.0, "largest_shares": {"H268": 0.3, "Hf8": 0.13, "O131": 0.1, "Hf4": 0.1}}, {"eV": 5.48, "spin": "both", "filling": 0.0, "largest_shares": {"Hf4": 0.13, "Hf8": 0.12, "Hf10": 0.06, "H268": 0.06}}]}, "end": {"iao_charges": {"H268": 0.4, "Hf4": 1.38, "Hf8": 1.37, "Hf14": 1.3, "O131": -0.74}, "localised orbitals over the valence edge of monoclinic HfO₂": [{"eV": 3.11, "spin": "both", "filling": 1.0, "largest_shares": {"Hf8": 0.23, "Hf4": 0.22, "Hf14": 0.17, "O101": 0.05}}, {"eV": 5.43, "spin": "both", "filling": 0.0, "largest_shares": {"Hf4": 0.23, "Hf10": 0.1, "Hf8": 0.09, "O101": 0.05}}]}}, "ends_in_HSE06": {"start": [{"atom": "H268", "bonds_angstrom": {"Hf8": 2.085, "Hf4": 2.12, "Hf14": 2.318}, "bond_angles_degrees": [108.9, 109.5, 141.1]}, {"atom": "Hf4", "bonds_angstrom": {"O131": 1.935, "O203": 1.939, "O209": 2.089, "H268": 2.12, "O120": 2.216, "O101": 2.338, "O137": 2.426}}, {"atom": "Hf8", "bonds_angstrom": {"O143": 2.013, "O113": 2.053, "H268": 2.085, "O234": 2.148, "O95": 2.194, "O212": 2.283, "O102": 2.285}}, {"atom": "Hf14", "bonds_angstrom": {"O87": 2.02, "O95": 2.035, "O71": 2.075, "O101": 2.097, "O112": 2.201, "O65": 2.254, "H268": 2.318}}, {"atom": "O131", "bonds_angstrom": {"Hf7": 1.926, "Hf4": 1.935}, "bond_angles_degrees": [139.9]}], "end": [{"atom": "H268", "bonds_angstrom": {"O131": 0.984}}, {"atom": "Hf4", "bonds_angstrom": {"O203": 1.95, "O131": 2.156, "O120": 2.188, "O209": 2.192, "O101": 2.225, "O137": 2.249}}, {"atom": "Hf8", "bonds_angstrom": {"O143": 2.083, "O113": 2.142, "O95": 2.153, "O234": 2.186, "O102": 2.252, "O212": 2.31}}, {"atom": "Hf14", "bonds_angstrom": {"O87": 2.003, "O95": 2.019, "O101": 2.119, "O71": 2.162, "O112": 2.25, "O65": 2.316}}, {"atom": "O131", "bonds_angstrom": {"H268": 0.984, "Hf7": 2.045, "Hf4": 2.156}, "bond_angles_degrees": [100.9, 123.3, 132.1]}]}, "near_atoms_in_HSE06_angstrom": {"start": {"H268": [-1.3, -0.83, 0.39], "O131": [0.37, 1.26, -0.4], "Hf4": [-1.56, 1.15, -0.31], "O143": [1.17, -1.54, -1.07], "Hf8": [-0.2, -2.56, 0.0], "O102": [1.32, -1.65, 1.44], "O203": [-1.56, 0.33, -2.07], "Hf7": [1.83, 2.29, 0.32], "O119": [2.78, 0.49, 1.09], "O99": [0.97, 1.95, 2.19], "Hf2": [2.78, -1.18, -0.14], "O87": [-0.66, -0.25, 3.05], "O120": [-1.7, 2.73, 1.23], "O101": [-3.11, 0.56, 1.34], "Hf14": [-2.39, -1.09, 2.42], "O95": [-1.41, -2.77, 1.82], "O209": [-2.1, 2.93, -1.25], "O212": [-2.16, -3.37, -0.85], "O125": [0.85, 4.03, 0.51], "O137": [-3.83, 1.09, -1.15], "O208": [1.06, 0.13, -4.09], "O258": [2.95, 3.13, -1.25], "O112": [-4.03, -1.88, 1.18], "Si180": [-3.62, 2.56, -1.8]}, "top, those over 0.1 Å from the start": {"H268": [0.0, 0.0, 0.0], "O131": [0.35, 1.1, -0.36], "Hf4": [-1.7, 1.11, -0.28]}, "end, those over 0.1 Å from the start": {"H268": [0.6, 0.4, -1.07], "O131": [0.42, 1.24, -0.59], "Hf4": [-1.7, 1.04, -0.23], "O143": [1.14, -1.32, -1.02], "Hf8": [-0.24, -2.45, 0.05], "O99": [0.91, 1.91, 2.1]}}, "other_routes_in_r²SCAN": ["Its top lies 0.08 eV over the given one's."], "run_times": ["r²SCAN relaxation in our DFT code (267 atoms): 128 s on 16 vCPUs (AMD EPYC).", "r²SCAN single point with a search for lower states in our DFT code, 4 runs (267 atoms): 174 to 540 s each on 32 vCPUs (AMD EPYC, Intel Xeon).", "sketches of the reaction's routes from a model of springs: 4 s on 2 vCPUs (Intel Xeon).", "searches for saddles and their ends with a learned potential, and not DFT (267 atoms): 39 s on one shared H100.", "r²SCAN single point in our DFT code, 4 runs (267 atoms): 72 to 147 s each on 16 vCPUs (AMD EPYC, Intel Xeon, Intel Xeon 6975P-C).", "r²SCAN relaxation of a reaction's end in our DFT code, 4 runs (267 atoms): 196 to 308 s each on 16 vCPUs (AMD EPYC, Intel Xeon, Intel Xeon 6975P-C).", "r²SCAN elastic band in our DFT code, 2 runs (267 atoms): 645 to 711 s each on 32 vCPUs (AMD EPYC, Intel Xeon).", "HSE06 relaxation in our DFT code (267 atoms): 445 s on 32 vCPUs (AMD EPYC).", "HSE06 single point with a search for lower states in our DFT code (267 atoms): 61 s on one H200.", "HSE06 relaxation of a reaction's end in our DFT code, 2 runs (267 atoms): 523 to 816 s each on 32 vCPUs (AMD EPYC 9755).", "HSE06 elastic band in our DFT code (267 atoms): 125 s on one H100.", "HSE06 single point with a search for lower states in our DFT code, 3 runs (267 atoms): 65 to 69 s each on one H100.", "HISS single point with a search for lower states in our DFT code, 3 runs (267 atoms): 81 to 88 s each on one H100.", "HISS single point with a search for lower states in our DFT code (267 atoms): 89 s on one H200.", "r²SCAN displacements of hydrogen in our DFT code, 3 runs (267 atoms): 262 to 456 s each on 16 vCPUs (AMD EPYC, Intel Xeon 6975P-C)."]}